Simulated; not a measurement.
{"formula": "NaSr2CeF8", "space_group": "I-4m2", "property": "refractive index and optical absorption", "method": {"name": "r²SCAN+U by independent particles, moved to HSE06's gap, without excitons, local fields, phonons or spin–orbit coupling", "program": "dft", "known_error": "We have no test on magnets, and in our tests on 54 other crystals with direct gaps over 1.2 eV, it missed the refractive index measured below the gap by 3% on average."}, "notes": ["Spin–orbit coupling, which is left out, splits a partly filled f shell, and may change the gap and this spectrum markedly.", "The onsets share the error of HSE06's gap. We have no test on such magnets, and in our tests on 44 magnetic insulators of 3d metals HSE06 missed the measured gap by 0.7 eV on average.", "Coordinates of k are in the reciprocal axes of the conventional cell.", "The remaining notes are on the crystal's structure and ground state.", "In our tests on UO₂, CeO₂ and CeF₃, the gap in r²SCAN+U was about 1 to 3 eV too narrow (against the measured gaps in Chen and Kaltsoyannis, J. Phys. Chem. C 126, 11426, 2022; Lukens et al., Chemical Science, 2023; and Itoh et al., Journal of Luminescence, 2009).", "r²SCAN+U can choose the wrong magnetic order, or give one to a crystal that really has none."], "caution": "Some of these results are doubtful; see the notes after them.", "values": {"refractive_index_at_long_wavelengths": 1.45, "electronic_permittivity": 2.09, "refractive_index_at_589_nm": 1.45, "birefringence_at_long_wavelengths": 0.005, "birefringence_at_589_nm": 0.006, "abbe_number": 110, "onset_of_direct_absorption_at_1_per_μm_eV": 6.39, "onset_above_band_gap_eV": 1.62, "onset_of_direct_absorption_at_10_per_μm_eV": 10.28, "direct_absorption_at_589_nm_per_μm": 0, "efficiency_of_an_ideal_solar_cell_0.5_μm_thick_by_direct_absorption_percent": 0.0}, "structure": {"cell": {"a": 5.718, "c": 11.411}, "sites": [["Na", "2a", 0, 0, 0], ["Sr", "2b", 0, 0, 0.5], ["Sr", "2c", 0, 0.5, 0.25], ["Ce", "2d", 0, 0.5, 0.75], ["F", "16j", 0.243, 0.2551, 0.6285]], "relaxed_in": "r²SCAN+U (U = 1 eV on Ce)", "starting_structure": "a calculated one from the Alexandria database"}, "ground_state": {"method": "r²SCAN+U", "program": "dft", "energy_above_hull_meV_per_atom": 17, "magnetic_order": "ferromagnetic", "kind_of_order_is_decided_in_this_method": false}, "notes_on_the_results": {"notes": ["Every transition is moved up by 2.75 eV, which makes the least direct gap 4.78 eV, as in HSE06. That is also its band gap, to within 0.02 eV. The spectrum's run in the DFT code moved the transitions up by 2.21 eV, and our own script moved them from there to HSE06's direct gap, keeping their dipoles and finding the change in ε₁ by the Kramers–Kronig relation.", "The transition across r²SCAN+U's least direct gap, at the zone-boundary point k = (0, 0, 1), is forbidden or nearly so: its Kane energy 2|p|²/m is under 0.01 eV. No transition at that point up to 3.0 eV higher has a mean Kane energy of 1 eV.", "Direct absorption that is under 1 per μm, but can still matter in a thick piece, begins at the least direct gap of 4.78 eV.", "Some polarisation reaches 1 per μm at 6.31 eV, and each has done so by 8.83 eV. But they don't all reach it at once until 9.36 eV. By axis, it is first reached at 6.34 eV across c and 8.83 eV along c.", "Up to 12 eV, the mean ε₂, smoothed by 0.1 eV, has a peak of 0.17 at 6.7 eV.", "The shift exceeds the gap that it corrects, so the strength of the absorption near the edge is uncertain. Where that absorption is strong, the index is uncertain too, even at long wavelengths. In a magnet one shift for all transitions is crude, and those within an ion's own shell, which colour many such crystals, are missing. Its magnetic order, with its orbitals, has less symmetry than the given structure, and so adds to any difference between polarisations. Domains, or warmth, would average that part out. r²SCAN+U misplaces the f levels of Ce, so the transitions from or to them are unreliable.", "The remaining notes are on the crystal's structure and ground state.", "The magnetic order is undecided, since the lowest states are too close to rank with confidence.", "An order of the f orbitals strains the crystal by up to 0.5% and shifts atoms by up to 0.02 Å, which is averaged out in the structure that is given."]}, "run_times": {"this_property": ["HSE06 single point with band energies, 3 runs (12 atoms, 45 k-points, spin-polarised): from 2.9 min (bands at 1 k-point) to 3.6 min (bands at 4 k-points) on 16 vCPUs (Intel Xeon), summing to 9.3 min.", "PBEsol+U single point (12 atoms, 16 k-points, spin-polarised): 32 s on 4 vCPUs (Intel Xeon).", "PBEsol+U single point (12 atoms, 16 k-points, spin-polarised): 4 s on 16 vCPUs (Intel Xeon).", "PBEsol+U search for the lowest filling of the orbitals (12 atoms, 16 k-points, spin-polarised, light settings): 43 s on 4 vCPUs (Intel Xeon).", "r²SCAN+U single point with independent-particle optics, 2 runs (12 atoms, 256 k-points, spin-polarised): 55 s (1 k-point for the optics, 41 empty bands) and 3.6 min (62 empty bands, k·p interpolation between the k-points) on 16 vCPUs (Intel Xeon).", "Together these used 3.8 vCPU-hours.", "Of these, the runs added for a hybrid functional (methods run: HSE06, PBEsol+U) used 2.6 vCPU-hours.", "Of these, the runs added for an absorption spectrum (methods run: r²SCAN+U) used 72 vCPU-minutes.", "A calculation may also rest on runs that weren't added for it."]}}